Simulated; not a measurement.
{"formula": "In6S7", "space_group": "P2_1/m", "property": "self-trapping of a carrier as a small polaron", "of": {"carrier": "electron"}, "method": {"name": "r²SCAN supercell at one k-point, searched from several distortions in PBEsol, with the carrier's self-interaction avoided by taking its energy from an orbital of the distorted, neutral cell and its forces from a run with a twentieth of it, and corrected for the cell's size", "program": "VASP 6.6.1, with our DFT code for the permittivities, and pydefect 0.10.1 for the correction", "known_error": "In 34 cases in oxides and halides, of which only three were free holes, it agreed with measurement on whether a carrier traps itself."}, "caution": "Some of these results are doubtful; see the notes after them.", "values": {"trapping_energy_eV": null}, "structure": {"cell": {"a": 9.168, "b": 3.906, "c": 17.39, "beta": 101.98}, "sites": [["In", "2e", 0.0239, 0.25, 0.1035], ["In", "2e", 0.0711, 0.25, 0.6238], ["In", "2e", 0.327, 0.25, 0.9689], ["In", "2e", 0.4719, 0.25, 0.7768], ["In", "2e", 0.6442, 0.25, 0.4531], ["In", "2e", 0.8172, 0.25, 0.6875], ["S", "2e", 0.1163, 0.25, 0.8485], ["S", "2e", 0.1671, 0.25, 0.4971], ["S", "2e", 0.2381, 0.25, 0.2286], ["S", "2e", 0.537, 0.25, 0.0894], ["S", "2e", 0.5583, 0.25, 0.5898], ["S", "2e", 0.7511, 0.25, 0.324], ["S", "2e", 0.8313, 0.25, 0.9675]], "relaxed_in": "r²SCAN", "starting_structure": "a measured one from the Crystallography Open Database"}, "ground_state": {"method": "r²SCAN", "program": "our DFT code", "energy_above_hull_meV_per_atom": 23, "magnetic_order": "none"}, "notes_on_the_results": {"notes": ["The supercell has 78 atoms, and its images lie 10.0 Å apart. In that cell, at one mean-value k-point, away from Γ, VASP relaxed five starting distortions with PBEsol, in which none gave a state that counts as trapped, and then the likeliest of them with r²SCAN. In r²SCAN, at that k-point, the undistorted cell's lowest empty orbital is 65% on In and 35% on S, counting only what lies within spheres about the atoms, which would miss much of it if it is s-like. The electron's level is the energy of the lowest empty orbital of the distorted, neutral cell.", "Self-trapping energy: not settled, since from one starting structure its level reached the other band edge, which a semilocal gap puts too near, and the method can't follow it there.", "In the lowest localised structure that was reached in r²SCAN, by a relaxation that didn't finish, the electron costs 0.12 eV more than a free one at the conduction-band bottom, and its level lies 0.34 eV below that edge. That energy includes anything that the crystal would gain by the same distortion without the electron. These numbers, and the structure below, are only for information and may be wrong.", "17% of its orbital is on one In, with 18% in all on two more In, up to 5.5 Å away. The first In's 6 bonds to S, of 2.57 to 2.82 Å, lengthen by between 0.00 and 0.16 Å.", "These energies already include pydefect's correction for the cell's small size, mostly for the ions' polarisation beyond it. It lowers the electron's energy by 0.14 eV and deepens its level by 0.26 eV, but those parts depend on the supercell. The correction uses a high-frequency permittivity of 8.1 to 8.7 by axis, and a static permittivity of 20 to 69 by axis, from our DFT code's perturbation theory with r²SCAN. That functional gives this crystal a direct gap of only 0.46 eV, so the permittivity is a rough one, from a coarse k-mesh that avoids the points of high symmetry.", "The remaining notes are on the crystal's structure and ground state.", "In r²SCAN, a gap as narrow as this crystal's is often half the real one, or less."]}, "run_times": {"this_property": ["Our DFT code, r²SCAN single point (26 atoms, 16 k-points): 12 s on 4 vCPUs (AMD EPYC).", "Our DFT code, r²SCAN single point (26 atoms, 72 k-points): 11 s on 16 vCPUs (AMD EPYC).", "Our DFT code, r²SCAN DFPT permittivity and Born charges with their ground state (26 atoms, 18 k-points): 5.8 min on 16 vCPUs (AMD EPYC).", "Our DFT code, r²SCAN DFPT Γ-point phonons with their ground state (26 atoms, 18 k-points): 45 min on 16 vCPUs (AMD EPYC).", "pydefect, finite-size charge corrections, 2 runs: 4 to 5 s each on 4 vCPUs (AMD EPYC)."]}}